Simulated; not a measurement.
{"formula": "Ga2VBr2Cl6", "space_group": "P-3", "property": "magnetic ordering temperature, exchange couplings and magnons", "method": {"name": "r²SCAN+U+rVV10 (U = 1 eV on V) fit to collinear orders' energies, with a classical Monte Carlo", "program": "The DFT code and UppASD 6.0.2", "known_error": "On oxides and fluorides with a U it was mostly too low, and came within a quarter of the measured ordering temperature for 7 of 9 in our first test but only 1 of 11 in a second, where it gave 0.1 to 2 times the measured one, and it was far too high for a ferromagnetic iodide."}, "notes": ["These values belong to the calculated collinear order, which may well not be the real one, and another order would have others.", "The couplings are from the energies of collinear orders, with the relaxed crystal held. 6 runs were made, in cells of up to 22 atoms. The k-meshes have 16 to 32 points.", "The model leaves out anisotropy, which can hold a collinear order against a small gain.", "The Curie–Weiss temperature is much rougher than an ordering temperature, and can have the wrong sign where couplings compete.", "A coupling's neighbours are the number of such pairs that an atom of its first site has, on average.", "With the same couplings, quantum spins S would have mean-field and Curie–Weiss temperatures (S + 1)/S times as large as these classical ones.", "With a U the couplings and magnons may still be too strong. Classical spins order too low, which can hide that in the temperature.", "The remaining notes are on the crystal's structure and ground state.", "In our tests on five chlorides and bromides, the gap in r²SCAN with a U was up to 1.5 eV too narrow.", "r²SCAN+U+rVV10 can choose the wrong magnetic order, or give one to a crystal that really has none."], "caution": "Some of these results are doubtful; see the notes after them.", "structure": {"cell": {"a": 6.122, "c": 10.609}, "sites": [["Ga", "2d", "1/3", "2/3", 0.2138], ["V", "1a", 0, 0, 0], ["Br", "2d", "1/3", "2/3", 0.4258], ["Cl", "6g", -0.0066, 0.3275, 0.138]], "relaxed_in": "r²SCAN+U+rVV10 (U = 1 eV on V)", "starting_structure": "a calculated one from the Alexandria database"}, "values": {"neel_temperature_K": null, "mean_field_temperature_K": null, "curie_weiss_temperature_K": -5.1, "model_keeps_the_order": false, "magnon_bandwidth_meV": null, "mean_spins_with_what_they_induce_μB": {"V": 3.0}, "chief_couplings": [{"pair": "V–V", "distance_Å": 6.12, "neighbours": 6, "spins": "67% opposed", "J_meV": -0.22}]}, "ground_state": {"method": "r²SCAN+U+rVV10", "program": "dft", "energy_above_hull_meV_per_atom": 41, "magnetic_order": "antiferromagnetic"}, "notes_on_the_results": {"notes": ["They are fitted to E = −Σ J e·e over pairs of unit vectors, so a positive J favours parallel spins. There are 2 couplings, out to 10.6 Å, which take in those of longer bonds. Of the couplings, 1 is too small to tell from none, and taken as none. The fit misses the energies by 0.00 meV per spin, where those energies span 0.87 meV per spin.", "All of one atom's couplings add up to: V +0.44 meV. In such a sum each counts as positive where it favours this order. In the model, parallel spins lie 0.87 meV per spin above this order, with the structure held.", "Cooled in UppASD, the model ends in a spiral or canted state, 0.11 meV per spin below this order. That gain is 33.3% of the cooled state's energy. In that state the V–V pairs at 6.12 Å that are parallel in this order have a mean cosine of −0.50, and the V–V pairs at 6.12 Å that are opposed in this order have a mean cosine of −0.50.", "In a classical Monte Carlo (UppASD) the cooled state orders at 0.78 K, against 2.5 K in mean field. Since that state isn't the collinear order that was calculated, neither of its temperatures is given as a value. In one direction its order has next to no stiffness, since its layers or chains are hardly coupled or since couplings cancel, and a lone layer or chain of such spins never quite orders. So the Monte Carlo's figure is only an estimate: the temperature at which the order spreads across the finite sample that was simulated, or across one of its layers. Whether and where the real crystal orders would depend on its anisotropy and on quantum fluctuations, which are left out."]}, "run_times": {"this_property": ["r²SCAN+U+rVV10 single point, 6 runs (22 atoms, spin-polarised): from 11 s to 20 s (both of those: 16 k-points) on 16 vCPUs (Intel Xeon), summing to 95 s.", "UppASD, classical Heisenberg Monte Carlo temperature scan with the model's ground state (2 spins and 6 couplings per cell, supercells of some thousands of spins): 60 s on 16 vCPUs (AMD EPYC).", "Together these used 41 vCPU-minutes."]}}